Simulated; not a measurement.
{"formula": "PdCrO4", "space_group": "C2/c", "property": "spin–orbit splittings at the band edges", "method": {"name": "r²SCAN with spin–orbit coupling", "program": "dft", "known_error": "In our tests on 11 semiconductors with no atom heavier than tellurium, r²SCAN's split-off energies were typically 5% under the measured ones (in Carrier and Wei, arXiv:cond-mat/0403409), while its gaps are usually too narrow, and its spin splittings have had only one test against measurement (Sakano et al., arXiv:1205.3005)."}, "notes": ["The bands, and so the gap, were made self-consistent with spin–orbit coupling, with no atom moved.", "The crystal has an inversion, which with time reversal keeps every level twofold, so no band's spins are split.", "Coordinates of k are in the reciprocal axes of the conventional cell.", "The remaining notes are on the crystal's structure and ground state.", "In our tests on compounds of Rh, Ir, Pd, Pt or Au with oxygen or a halogen, the gap in r²SCAN was typically 30 to 50% narrower than HSE06's, which may itself be too wide."], "caution": "The crystal's structure or ground state is in some doubt; see the notes after the results.", "values": {"r²SCAN_gap_without_the_coupling_eV": 1.3, "r²SCAN_gap_with_the_coupling_eV": 1.26, "valence_top_at": "zone-boundary point k = (0.5, 0.5, 0.5)", "conduction_bottom_at": "near k = (0.01, 0.36, 0)", "valence_spin_splitting_meV": 0, "valence_spin_splitting_coefficient_α_eV_Å": 0, "conduction_spin_splitting_meV": 0, "conduction_spin_splitting_coefficient_α_eV_Å": 0}, "structure": {"cell": {"a": 8.985, "b": 4.344, "c": 9.029, "beta": 89.8}, "sites": [["Pd", "4c", 0.25, 0.25, 0], ["Cr", "4e", 0, -0.0111, 0.25], ["O", "8f", 0.068, 0.2127, 0.1185], ["O", "8f", 0.1316, 0.2349, 0.8182]], "relaxed_in": "r²SCAN", "starting_structure": "a calculated one from the Open Quantum Materials Database"}, "ground_state": {"method": "r²SCAN", "program": "dft", "energy_above_hull_meV_per_atom": 15, "magnetic_order": "none"}, "notes_on_the_results": {"notes": ["Without the coupling, neither edge is a threefold level that lies clear of the other bands, so no split-off energy is given.", "The remaining notes are on the crystal's structure and ground state.", "The crystal's relaxation moved far from the starting structure."]}, "run_times": {"this_property": ["r²SCAN+SOC single point with band energies (12 atoms, 48 k-points, with a search for the band edges over many further k-points): 13 s on 16 vCPUs (Intel Xeon)."]}}